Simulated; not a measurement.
{"formula": "Zr5Te6", "space_group": "P-3m1", "property": "band gap", "method": {"name": "HSE06, without phonons or spin–orbit coupling", "program": "dft", "known_error": "In our tests HSE06 closed several narrow gaps, of up to 0.3 eV, and an optical one of 0.75 eV. A zero can also be false where the real crystal has a lower symmetry."}, "notes": ["The calculation keeps the crystal's symmetry, so it could miss a gap that needs orbitals or charges to order, or atoms to pair."], "structure": {"cell": {"a": 11.764, "c": 7.111}, "sites": [["Zr", "1a", 0, 0, 0], ["Zr", "2d", "1/3", "2/3", 0.4888], ["Zr", "6g", 0.2976, 0, 0], ["Zr", "6h", 0.3634, 0, 0.5], ["Te", "6i", 0.1068, 0.8932, 0.2898], ["Te", "6i", 0.2244, 0.7756, 0.7546], ["Te", "6i", 0.441, 0.559, 0.2083]], "relaxed_in": "r²SCAN+rVV10", "starting_structure": "a calculated one from the Materials Project"}, "values": {"band_gap_eV": 0.0, "band_gap_with_spin_orbit_eV": null}, "ground_state": {"method": "r²SCAN+rVV10", "program": "dft", "energy_above_hull_meV_per_atom": 21, "band_gap_eV": 0.0, "band_gap_with_spin_orbit_eV": 0.0, "magnetic_order": "none"}, "notes_on_the_results": {"notes": ["HSE06 with spin–orbit coupling wasn't run, since it would probably need more memory than a run is given here."]}, "run_times": {"this_property": ["HSE06 single point with band energies (33 atoms, 18 k-points, bands at 8 k-points): 11 min on 32 vCPUs (AMD EPYC)."]}}